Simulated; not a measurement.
{"formula": "Cu(HSeO3)2", "space_group": "P2_1/c", "property": "dielectric response", "method": {"name": "r²SCAN finite displacements for the vibrations and the Born charges, by forces and Berry phases, and HSE06 perturbation theory for the electronic permittivity, at 0 K, in its magnetic order", "program": "dft", "known_error": "In our tests of this method on magnetic insulators in which HSE06 gave a value, most of them with a U, the electronic permittivity was typically 5% from the measured one (12 crystals, whose mean errors reached 10%), and the static one typically 7% (15, many measured at room temperature, whose mean errors reached 21%), but no tested crystal was molecular or hydrogen-bonded or was made of layers or chains."}, "notes": ["Perturbation theory here doesn't take r²SCAN with spin, so the electronic permittivity is HSE06's, on the same structure.", "Harmonic stretches of bonds to H lie several per cent above the real ones.", "Any group that turns in the real crystal, and would add to the static permittivity, is held here in one orientation.", "The indices and the reflectance, at normal incidence, hold well below the gap and above the vibrations, and the polarisability is by Clausius and Mossotti's relation. A single permittivity is a mean over directions, and the single index and the reflectance follow from the mean electronic permittivity. The principal indices are listed lowest first, and the birefringence is their spread.", "Tensors have x along a and y in the plane of a and b, and a Born tensor is that of the atom at its site's listed position, with a row for each direction of the field. An element's sites are numbered in the structure's order.", "The listed frequencies are harmonic, at Γ and transverse, with each degenerate set given once. Stability away from Γ wasn't calculated.", "The remaining notes are on the crystal's structure and ground state.", "r²SCAN can choose the wrong magnetic order, or give one to a crystal that really has none."], "caution": "The crystal's structure or ground state is in some doubt; see the notes after the results.", "values": {"static_permittivity": 5.61, "electronic_permittivity": 3.07, "ionic_permittivity": 2.54, "refractive_index": 1.75, "principal_refractive_indices": [1.657, 1.776, 1.821], "birefringence": 0.164, "reflectance_below_the_gap": 0.075, "electronic_polarisability_Å3_per_formula_unit": 13.5, "static_permittivity_tensor": [[6.25, 0, 0.92], [0, 5.91, 0], [0.92, 0, 4.69]], "electronic_permittivity_tensor": [[3.07, 0, 0.28], [0, 3.16, 0], [0.28, 0, 2.99]], "born_charges_e": [{"site": "Cu", "mean": 2.09, "tensor": [[2.15, -0.1, 0.64], [-0.06, 2.39, 0.13], [0.44, -0.5, 1.74]]}, {"site": "H", "mean": 0.68, "tensor": [[0.22, -0.07, 0.26], [0.15, 0.74, -0.68], [-0.03, -0.67, 1.08]]}, {"site": "Se", "mean": 2.83, "tensor": [[3.16, 0.18, 0.21], [-0.06, 2.85, -1.09], [0.7, -0.92, 2.47]]}, {"site": "O1", "mean": -1.62, "tensor": [[-0.88, 0.18, -0.46], [0.26, -1.76, 0.91], [-0.19, 0.29, -2.23]]}, {"site": "O2", "mean": -1.43, "tensor": [[-1.39, 0.91, -0.2], [0.41, -1.65, 0.32], [0.13, 0.07, -1.27]]}, {"site": "O3", "mean": -1.5, "tensor": [[-2.19, -0.94, -0.14], [-0.64, -1.38, -0.1], [-0.84, -0.37, -0.92]]}], "infrared_active_frequencies_cm-1": [56, 79, 91, 112, 116, 145, 154, 180, 199, 232, 235, 254, 265, 289, 301, 358, 366, 448, 450, 530, 532, 614, 615, 718, 721, 758, 772, 811, 820, 1226, 1231, 3097, 3098], "permittivity_that_each_adds": [0.01, 0.01, 0.09, 0.16, 0.07, 0.21, 0.04, 0.06, 0.0, 0.14, 0.21, 0.0, 0.18, 0.04, 0.23, 0.0, 0.01, 0.01, 0.07, 0.07, 0.13, 0.19, 0.07, 0.16, 0.03, 0.15, 0.08, 0.0, 0.05, 0.0, 0.0, 0.03, 0.04], "other_optical_frequencies_cm-1": [65, 86, 90, 120, 128, 129, 147, 190, 200, 222, 257, 280, 326, 341, 375, 418, 494, 511, 604, 611, 708, 740, 757, 782, 815, 825, 1247, 1253, 3068, 3075], "highest_polar_longitudinal_frequency_cm-1": 3160}, "structure": {"cell": {"a": 5.855, "b": 7.327, "c": 8.584, "beta": 131.21}, "sites": [["Cu", "2a", 0, 0, 0], ["H", "4e", 0.0722, 0.0961, 0.6662], ["Se", "4e", 0.3628, 0.6669, 0.2857], ["O", "4e", 0.0809, 0.7375, 0.0375], ["O", "4e", 0.1657, 0.0167, 0.7898], ["O", "4e", 0.4205, 0.0498, 0.2433]], "relaxed_in": "r²SCAN", "starting_structure": "a calculated one from the Materials Project"}, "ground_state": {"method": "r²SCAN", "program": "dft", "energy_above_hull_meV_per_atom": 0, "magnetic_order": "antiferromagnetic"}, "notes_on_the_results": {"notes": ["Light that passes straight through the layers has indices of 1.776 and 1.819, which differ by 0.042.", "For a field straight across the layers the static permittivity is 4.60. Of the 2.54 that the ions add to the mean permittivity, 0.23 comes from the vibration at 301 cm⁻¹ (kinetic energy 79% O), 0.21 from that at 235 cm⁻¹ (70% O and 20% Se) and 0.21 from that at 145 cm⁻¹ (75% Cu, 15% Se and 10% O). The lowest vibration that adds 0.1 or more is at 112 cm⁻¹ (45% O, 39% Se and 16% Cu), and adds 0.16. The polar vibrations' mean frequency, weighted by what each adds and taken over inverse squares, is 210 cm⁻¹. That leaves out those under 91 cm⁻¹, which together add only 0.02.", "The lowest optical vibration's kinetic energy is 40% Cu, 30% Se and 29% O, and the highest one's 94% H.", "The structure's symmetry forbids piezoelectricity.", "For comparison, the crystal was relaxed again and calculated wholly in PBEsol, with a U of 7 eV on Cu. Its volume there is 2.7% smaller. Its gap on the k-mesh is then 2.25 eV. That gives a mean electronic permittivity of 3.70 and a static one of 6.90, with the lowest vibration at 55 cm⁻¹. That relaxation, and any run in PBEsol with phonons or Berry phases, count in this record's times, but not in its values.", "The remaining notes are on the crystal's structure and ground state.", "Without a U, the gap in r²SCAN of a compound with moments on an open d shell can be several times too narrow."]}, "run_times": {"this_property": ["r²SCAN finite-difference Γ-point phonons with their ground state (44 atoms, 36 k-points, spin-polarised): 22 min on 16 vCPUs (AMD EPYC).", "r²SCAN single point with Berry-phase polarisation, 34 runs (44 atoms, 4×4×4 k-mesh, spin-polarised): 27 s to 1.9 min each on 16 vCPUs, summing to 50 min.", "HSE06 single point (44 atoms, 8 k-points, spin-polarised): 79 s on 16 vCPUs (Intel Xeon).", "HSE06 DFPT permittivity and Born charges with their ground state (44 atoms, 8 k-points, further k-points of its own for the field's response, spin-polarised): 14 min on 32 vCPUs (Intel Xeon).", "PBEsol+U single point, 2 runs (44 atoms, 16 k-points, spin-polarised): 35 to 36 s each on 4 vCPUs.", "PBEsol+U search for the lowest filling of the orbitals (44 atoms, 6 k-points, spin-polarised, light settings): 58 s on 4 vCPUs (Intel Xeon).", "PBEsol+U relaxation, 2 runs (44 atoms, spin-polarised): 27 s (16 k-points, 9 steps) and 29 s (80 k-points, 2 steps) on 16 vCPUs (AMD EPYC).", "PBEsol+U single point with band energies, 2 runs (44 atoms, 80 k-points, spin-polarised): 49 s (bands at 35 k-points) and 59 s (bands at 70 k-points) on 16 vCPUs (AMD EPYC).", "PBEsol+U DFPT Γ-point phonons, permittivity and Born charges with their ground state (44 atoms, 36 k-points, further k-points of its own for the field's response, spin-polarised): 7.9 min on 16 vCPUs (AMD EPYC).", "Together these used 30 vCPU-hours."]}}